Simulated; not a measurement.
{"formula": "Ba3MgGeN4", "space_group": "Pnna", "property": "lattice thermal conductivity", "of": {"temperature_K": 300}, "method": {"name": "the phonons' Boltzmann equation with three-phonon, four-phonon and isotope scattering, and wave-like tunnelling between branches, on forces from r²SCAN", "program": "The DFT code, phono3py 4.13 and FourPhonon 1.3, with our own scripts for the force constants", "known_error": "In our test of r²SCAN near 300 K on 44 crystals that are bonded in three dimensions, it lay typically 13% above single crystals' measured values and 50% above polycrystals', and one in ten was off by a factor of 2."}, "notes": ["The crystal is taken as perfectly ordered, and any mixing of its elements on one kind of site, as in a solid solution, would usually lower the conductivity, and greatly if their masses differ widely.", "The conductivity is a mean over directions, for the perfect lattice as it is at 0 K, whether or not that survives to this temperature.", "The force constants were fitted to the forces in 40 randomly displaced supercells, with Born charges found by perturbation theory with r²SCAN.", "The strongest bonds set the cubic forces' share, which says little of a loosely held atom.", "The carriers' medians are weighted by the heat that each mode carries, and that of the free path needn't be the product of the other two. These medians follow whichever modes still carry the heat, so more scattering can raise them.", "Branches are counted from the lowest at each wavevector.", "The phonons' mesh has 175 wavevectors, and a listed mode's share of the heat is that of all its equivalent wavevectors together. The modes nearest Γ also stand for the longer waves that the mesh misses, so their shares, and those of the lowest frequencies, depend on the mesh.", "Tunnelling between branches is in the conductivity, and is left out of the shares of the heat and of the medians.", "An element's sites are numbered in the order in which the structure lists them.", "Wavevectors q are in the reciprocal axes of the conventional cell.", "The remaining notes are on the crystal's structure and ground state.", "The gap in r²SCAN is typically 20 to 30% too narrow, by our tests."], "values": {"conductivity_W_per_m_K": 2.2, "conductivity_by_axis_W_per_m_K": {"a": 1.9, "b": 3.0, "c": 1.7}, "isotopically_pure_conductivity_W_per_m_K": 2.3, "conductivity_in_100_nm_grains_W_per_m_K": 1.7, "conductivity_by_axis_within_one_100_nm_grain_W_per_m_K": {"a": 1.5, "b": 2.4, "c": 1.3}, "frequency_below_which_heat_is_carried_in_100_nm_grains_cm-1": {"50%": 58, "90%": 364}, "percent_of_heat_by_the_lowest_three_branches_in_100_nm_grains": 35, "lattice_thermal_diffusivity_mm2_per_s": 1.2, "isochoric_heat_capacity_MJ_per_m3_K": 1.87, "heat_carriers": {"median_free_path_nm": 19, "median_speed_km_per_s": 2.0, "median_lifetime_ps": 9.3, "percent_of_heat_capacity_that_carries_half_the_heat": 0.88}, "frequency_below_which_heat_is_carried_cm-1": {"50%": 40, "90%": 300}, "percent_of_heat_by_frequency_cm-1": {"0 to 50": 58, "50 to 100": 17, "100 to 150": 6, "150 to 200": 3, "200 to 250": 4, "250 to 300": 3, "300 to 350": 2, "350 to 400": 5, "over 400": 3}, "percent_of_heat_by_branch": {"1": 18, "2": 18, "3": 10, "4": 11, "5": 2, "6": 1, "7 to 108": 40}, "modes_that_carry_the_most_heat": [{"branch": 3, "at": "q = (0, 1/5, 0)", "equivalent_wavevectors": 2, "frequency_cm-1": 33, "speed_km_per_s": 4.8, "lifetime_ps": 31, "percent_of_heat": 4.3}, {"branch": 4, "at": "q = (1/7, 0, 0)", "equivalent_wavevectors": 2, "frequency_cm-1": 37, "speed_km_per_s": 4.6, "lifetime_ps": 22, "percent_of_heat": 3.6}, {"branch": 3, "at": "q = (0, 0, 1/5)", "equivalent_wavevectors": 2, "frequency_cm-1": 29, "speed_km_per_s": 4.3, "lifetime_ps": 27, "percent_of_heat": 3.2}, {"branch": 4, "at": "q = (0, 1/5, 1/5)", "equivalent_wavevectors": 4, "frequency_cm-1": 37, "speed_km_per_s": 3.7, "lifetime_ps": 18, "percent_of_heat": 2.8}, {"branch": 1, "at": "q = (0, 1/5, 0)", "equivalent_wavevectors": 2, "frequency_cm-1": 13, "speed_km_per_s": 2.1, "lifetime_ps": 96, "percent_of_heat": 2.5}, {"branch": 2, "at": "q = (0, 1/5, 0)", "equivalent_wavevectors": 2, "frequency_cm-1": 14, "speed_km_per_s": 2.3, "lifetime_ps": 78, "percent_of_heat": 2.4}, {"branch": 2, "at": "q = (0, 0, 1/5)", "equivalent_wavevectors": 2, "frequency_cm-1": 14, "speed_km_per_s": 2.0, "lifetime_ps": 86, "percent_of_heat": 2.2}, {"branch": 1, "at": "q = (1/7, 1/5, 1/5)", "equivalent_wavevectors": 8, "frequency_cm-1": 27, "speed_km_per_s": 2.1, "lifetime_ps": 23, "percent_of_heat": 2.2}], "heat_capacity_weighted_anharmonic_linewidth_percent_of_frequency": 2.3, "cubic_forces_at_classical_thermal_displacements_percent_of_harmonic": 17, "four_phonon_percent_of_heat_carrying_phonons_scattering": 5, "tunnelling_percent_of_conductivity": 14}, "structure": {"cell": {"a": 6.217, "b": 10.576, "c": 10.141}, "sites": [["Ba", "4c", 0.25, 0, 0.0904], ["Ba", "8e", 0.1147, 0.1558, 0.41], ["Mg", "4d", 0.6618, 0.25, 0.25], ["Ge", "4c", 0.25, 0, 0.7666], ["N", "8e", 0.0282, 0.0838, 0.6661], ["N", "8e", 0.1315, 0.6352, 0.6334]], "relaxed_in": "r²SCAN", "starting_structure": "a calculated one from the Materials Project"}, "ground_state": {"method": "r²SCAN", "program": "dft", "energy_above_hull_meV_per_atom": 0, "magnetic_order": "none"}, "notes_on_the_results": {"notes": ["The conductivity would be 5% higher without four-phonon scattering, and unchanged in the relaxation-time approximation.", "Our own correction for the longest sound waves, which phono3py's mesh samples poorly, gives 13% of the conductivity.", "The grains' walls are taken to scatter every phonon. The conductivity in grains includes 0.32 W/(m K) of tunnelling, which was calculated again with the walls' scattering added to the modes' widths. The values by axis within one grain include tunnelling.", "Tunnelling isn't calculated again for the mean values without four-phonon scattering and with one isotope of each element, but is held at 0.32 W/(m K).", "By the fitted force constants, the lowest optical mode at Γ is 31 cm⁻¹, with 93% of its kinetic energy on Ba (50% on Ba1 and 42% on Ba2); and the lowest mode of the waves that double the cell, at q = (0, 0, 1/2), is 30 cm⁻¹, with 82% of its kinetic energy on Ba (43% on Ba2 and 39% on Ba1). Under 40 cm⁻¹ the fit can be off by tens of cm⁻¹, and can hide a weak instability. A mode can be low because its atoms are heavy, so these shares needn't show which atom is held most loosely.", "A separate calculation of its harmonic spectrum, by frozen waves, found no imaginary mode at its own wavevectors."]}, "run_times": {"this_property": ["Drawing of randomly displaced supercells: 2 s on 4 vCPUs (AMD EPYC).", "r²SCAN single point, 44 runs: from 19 s (108 atoms, 4 k-points) to 2.5 min (180 atoms, 9 k-points) on 16 vCPUs (AMD EPYC), summing to 32 min.", "r²SCAN DFPT permittivity and Born charges with their ground state (36 atoms, 24 k-points, further k-points of its own for the field's response): 52 s on 16 vCPUs (AMD EPYC).", "phono3py and FourPhonon, phonon Boltzmann transport with three-phonon scattering and randomly sampled four-phonon processes, after a fit of force constants to given forces (36 atoms, 175 three-phonon q-points): 6.0 min on 16 vCPUs (AMD EPYC).", "Together these used 10 vCPU-hours."]}}